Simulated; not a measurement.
{"formula": "MgCrF5", "space_group": "Immm", "property": "relaxed structure and formation energy", "method": {"name": "r²SCAN+U (U = 1 eV on Cr)", "program": "dft", "known_error": "On oxides and halides with a U in our tests, it missed measured formation enthalpies by 0.03 eV per atom and volumes by 1% on average. Its competing phases and elements may have used any of our builds. Put on one zero, their energies agreed within 0.13 meV per atom in nine of ten, but about one magnetic run in fifty ended in another state."}, "notes": ["A learned potential took the relaxation's first steps, and DFT finished it. No distortion of lower symmetry was looked for, except any that an order of spins or orbitals brings, so the crystal may be unstable against one.", "The hull is built from a list of measured and predicted phases of these elements, in the same method. Most of those were relaxed by a learned potential and then loosely by DFT, which in a few left the potential's cell as it was.", "The energies of the metals with a U, and of O₂, F₂ and Cl₂, each have a shift that is fitted to measured formation enthalpies.", "In our tests on fluorides of Cr and Co, the method favoured the metal's higher valence by about 0.2 eV per metal atom, which bears on the energy above the hull.", "A label such as F1 counts that element's sites, in the structure's order.", "The formation energy is relative to hcp Mg, Cr's fitted energy and F₂'s fitted energy.", "Its gap is called direct or indirect in the zone of the magnetic cell, which is twice as large as the crystal's primitive cell and folds its bands.", "In our tests on five chlorides and bromides, the gap in r²SCAN with a U was up to 1.5 eV too narrow. We have tested no fluoride, whose gap may be several eV too narrow.", "r²SCAN+U can choose the wrong magnetic order, or give one to a crystal that really has none."], "structure": {"cell": {"a": 3.699, "b": 6.268, "c": 7.553}, "sites": [["Mg", "2a", 0, 0, 0], ["Cr", "2c", 0.5, 0.5, 0], ["F", "2d", 0.5, 0, 0.5], ["F", "4h", 0, 0.3061, 0.5], ["F", "4i", 0, 0, 0.2491]], "relaxed_in": "r²SCAN+U (U = 1 eV on Cr)", "before_relaxation": {"source": "a calculated one from the Alexandria database", "space_group": "Immm", "cell": {"a": 3.777, "b": 6.386, "c": 7.656}, "sites": [["Mg", "2a", 0, 0, 0], ["Cr", "2c", 0.5, 0.5, 0], ["F", "2d", 0.5, 0, 0.5], ["F", "4h", 0, 0.3061, 0.5], ["F", "4i", 0, 0, 0.248]]}}, "values": {"formation_energy_eV_per_atom": -3.304, "energy_above_hull_meV_per_atom": 86, "band_gap_eV": 3.73, "gap_is_direct": false, "least_direct_gap_eV": 3.81, "density_g_per_cm3": 3.25, "volume_Å3_per_atom": 12.51, "magnetic_order": "antiferromagnetic", "kind_of_order_is_decided_in_this_method": true, "net_moment_μB_per_formula_unit": 0.0, "dimensions_of_bonding": 3, "is_polar": false, "nearest_neighbours_Å": {"Cr–F": 1.85, "Mg–F": 1.88}, "neighbours": {"Mg": "6 F (2 at 1.88 and 4 at 2.21 Å, the nearest two 180° apart)", "Cr": "6 F (2 at 1.85, 2 at 1.90 and 2 at 1.92 Å) [CrF₆ octahedron]", "F1": "2 Cr at 1.85 Å (180° apart)", "F2": "1 Cr at 1.92 Å and 2 Mg at 2.21 Å", "F3": "1 Mg at 1.88 Å and 1 Cr at 1.90 Å"}, "shortest_distances_of_other_pairs_Å": {"Mg–Cr": 3.64, "Mg–Mg": 3.7, "Cr–Cr": 3.7}, "lowest_mixture_of_other_formulas": [{"formula": "CrF3", "space_group": "R-3c", "share_of_atoms": 0.571, "formation_energy_eV_per_atom": -3.044, "structure_is_from": "the Materials Project"}, {"formula": "MgF2", "space_group": "P4_2/mnm", "share_of_atoms": 0.429, "formation_energy_eV_per_atom": -3.849, "structure_is_from": "the Materials Project"}], "energy_above_that_mixture_meV_per_atom": 86}, "notes_on_the_results": {"notes": ["Through its 6 F, Mg shares edges with 2 Mg, and corners with 6 Cr. Through its 6 F, Cr shares corners with 6 Mg and 2 Cr (Cr–F–Cr 180°).", "Another structure of this formula, one built by analogy with a form of BaCrF₅, in space group P2_12_12_1, lies 42 meV per atom below the crystal. That structure has a formation energy of −3.346 eV per atom and 11.4 Å³ per atom, and is listed with 28 atoms in its primitive cell. On its own mesh of k-points, that structure's gap is 3.6 eV in r²SCAN+U (a full calculation may find another magnetic order, and a gap that differs by about 1 eV).", "Occupations of the d shells' natural orbitals, out of 1 for each spin, with U = 1 eV on Cr: Cr, majority 0.97 × 3, 0.24, 0.23 and minority 0.20, 0.19, 0.10, 0.09 × 2."]}, "run_times": {"relaxation_and_ground_state": ["The learned potential PET-OMat, first guess at the structure, which DFT may not use (7 atoms): 12 s on 4 vCPUs (AMD EPYC).", "r²SCAN+U single point, 10 runs (spin-polarised): from 6 s (7 atoms, 96 k-points) to 20 s (7 atoms, 500 k-points) on 4 vCPUs (Intel Xeon), summing to 1.7 min.", "r²SCAN+U single point, 3 runs (spin-polarised): from 10 s (28 atoms, 32 k-points, light settings) to 22 s (14 atoms, 243 k-points) on 16 vCPUs (Intel Xeon), summing to 44 s.", "r²SCAN+U relaxation (7 atoms, 96 k-points, spin-polarised, 6 steps): 19 s on 4 vCPUs (Intel Xeon).", "r²SCAN+U relaxation (14 atoms, 63 k-points, spin-polarised, 5 steps): 7 s on 16 vCPUs (AMD EPYC).", "r²SCAN+U single point (7 atoms, 80 k-points, light settings): 9 s on 4 vCPUs (Intel Xeon).", "r²SCAN+U single point with band energies, 2 runs (14 atoms, 243 k-points, spin-polarised): 18 s (bands at 31 k-points) and 29 s (bands at 90 k-points) on 16 vCPUs (Intel Xeon).", "Together these used 36 vCPU-minutes."]}}